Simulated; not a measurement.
{"formula": "Ca3Ge2N2", "space_group": "P2_1/m", "property": "optical response and colour of a metal", "method": {"name": "r²SCAN", "program": "dft", "known_error": "In our tests on 21 metals, its reflectance near 633 nm missed the measured one by 4 percentage points in the median, but by 19 to 28 in copper, TiN and AuAl₂, and in an earlier test by 38 in VN."}, "notes": ["The spectrum is that of independent particles, without local fields or spin–orbit coupling. The free electrons' damping isn't calculated, but taken as 0.1 eV. The transitions between bands are smeared by 0.1 eV, and their lifetimes, which would smooth peaks and dips, are left out.", "A reflectance is a flat surface's at normal incidence, and the colour is that of its mirror reflection in daylight. They and ε are means over polarisations. The film is free-standing and has that mean ε, and the sunlight is AM1.5G. The sphere is far smaller than the wavelength, and a value for a range is a mean over photon energy. The dip is the lowest clear local minimum from 390 to 750 nm, and its place is only rough.", "The lowest plasmon is taken as the first energy at which ε₁ rises through zero with an ε₂ under 2, or under 5 if that zero is sharp. The strongest peak of energy loss can lie far higher."], "caution": "Some of these results are doubtful; see the notes after them.", "values": {"unscreened_plasma_energy_of_free_electrons_eV": 2.6, "least_unscreened_plasma_energy_over_polarisations_eV": 0.5, "polarisation_of_plasmon_and_onset": "in the direction in which the crystal conducts best", "lowest_plasmon_eV": 1.44, "interband_onset_eV": 0.68, "width_of_clear_window_above_plasmon_eV": 0.0, "reflectance_percent": {"450 nm": 31, "550 nm": 31, "633 nm": 25, "650 nm": 24}, "permittivity_at_633_nm": {"ε1": 8.5, "ε2": 2.5}, "dip_in_reflectance": {"wavelength_nm": 430, "reflectance_percent": 29}, "interband_ε2": {"0.5 eV": 2.7, "0.75 eV": 2.5, "1 eV": 0.31, "1.25 eV": 1.0, "1.5 eV": 1.8, "2 eV": 2.6, "3 eV": 6.1, "5 eV": 6.4}, "colour_CIELAB": {"L*": 62, "a*": -7, "b*": -2, "C*": 7}, "sunlight_absorbed_by_an_opaque_piece_percent": 68, "daylight_through_a_10_nm_film_percent": 55, "width_of_hyperbolic_range_eV": 1.02, "absorption_of_a_small_sphere_in_water_um2_per_um3": {"400 to 700 nm": 9.6, "700 to 1350 nm": 8.4}, "mean_interband_ε2_from_800_to_2500_nm": 1.5}, "structure": {"cell": {"a": 8.511, "b": 3.676, "c": 9.132, "beta": 111.51}, "sites": [["Ca", "2e", 0.0119, 0.25, 0.1663], ["Ca", "2e", 0.6269, 0.25, 0.8502], ["Ca", "2e", 0.8243, 0.25, 0.4468], ["Ge", "2e", 0.27, 0.25, 0.85], ["Ge", "2e", 0.4083, 0.25, 0.4422], ["N", "2e", 0.0688, 0.25, 0.6725], ["N", "2e", 0.1867, 0.25, 0.0149]], "relaxed_in": "r²SCAN", "starting_structure": "a guess, made by putting other elements into another crystal's structure, and relaxing or resizing it with learned potentials"}, "ground_state": {"method": "r²SCAN", "program": "dft", "energy_above_hull_meV_per_atom": 22, "magnetic_order": "none"}, "notes_on_the_results": {"notes": ["The free electrons' plasma energy is 2.60 eV (4.4 along b, 0.9 at 17° from c and 0.5 at 38° from a). The plasmon is given for light polarised in the direction in which the crystal conducts best. With the transitions between bands, the lowest plasmon lies at 1.44 eV, where that polarisation's ε₁ rises through zero and ε₂, with the free electrons' part, is 1.9.", "Up to 8 eV, the mean ε₂ of the transitions between bands has local peaks of 7.5 at 2.6 eV and 8.7 at 4.4 eV. For light polarised in the direction in which the crystal conducts best, the ε₂ of the transitions between bands first reaches 1 at 0.68 eV. It is over 1 at the plasmon, so no clear window, in which it would stay under 1, opens there.", "At 633 nm, by axis, ε is 6.1 + 2.0i along b, 8.2 + 2.2i at 19° from a and 11 + 3.4i at 40° from c. Depending on the polarisation, the reflectance runs from 19 to 30%, a contrast of 11 points.", "Between 0.5 and 5 eV, a small sphere of it in water absorbs with its most prominent peak at 1.23 eV, where its cross-section for each volume is 29 μm² per μm³ and ε is −3.6 + 1.5i for the polarisation that absorbs most. By 5 eV that cross-section has risen further, to 57. The sphere's plasmon needs ε₁ near −3.5 and a small ε₂.", "From 0.3 eV, the lowest energy that is looked at, to 1.32 eV the crystal is hyperbolic: ε₁ is negative for one polarisation and positive for another, and in both larger in size than ε₂. The loss matters least at 0.96 eV, where ε is −13 + 2.2i along b and 9.0 + 0.22i at 52° from c. Its upper end is set by the negative ε₁, and just beyond it ε is −1.6 + 1.7i along b.", "Its free electrons move almost only along one direction. Such a metal often opens a gap by a Peierls distortion, which needs a larger cell or less symmetry than the relaxation allows."]}, "run_times": {"this_property": ["r²SCAN single point with independent-particle optics (14 atoms, 240 k-points, 120-point k-mesh for the optics, 177 bands, k·p interpolation between the k-points): 38 s on 16 vCPUs (AMD EPYC)."]}}